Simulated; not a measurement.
{"formula": "BaCuInF7", "space_group": "C2/c", "property": "infrared spectrum", "method": {"name": "r²SCAN, from the harmonic vibrations at Γ and the Born charges, with those charges from Berry phases, and with the electronic permittivity in HSE06", "program": "dft", "known_error": "In our tests of r²SCAN on 200 measured infrared and Raman lines of 41 crystals, half of the frequencies were within 1.6% and nine in ten within 7%, soft ones worst, but no intensity was compared with a measurement; none of those tests was on a magnet."}, "notes": ["In our tests HSE06's electronic permittivity was 5% below the measured one in MnO, and 7 to 25% below PBEsol+U's in four oxides.", "By symmetry, the optical modes are 11Ag + 13Bg, seen in Raman spectra alone; and 16Au + 17Bu, seen in infrared spectra alone.", "Only a few kinds of bond are examined in naming a mode's motion, so it may also stretch others.", "The lines are at their harmonic, transverse frequencies. Stability away from Γ wasn't calculated. Intensities are areas, averaged over directions and for a mole of the formula as it's written. A relative one has the largest as 100, and is null where symmetry forbids the line. Brackets give the direction of the field that is absorbed. Only the main shares of the kinetic energy are given.", "The remaining notes are on the crystal's structure and ground state.", "r²SCAN can choose the wrong magnetic order, or give one to a crystal that really has none."], "caution": "Some of these results are doubtful; see the notes after them.", "structure": {"cell": {"a": 9.583, "b": 9.581, "c": 7.747, "beta": 126.76}, "sites": [["Ba", "4e", 0, 0.3882, 0.25], ["Cu", "4c", 0.25, 0.25, 0], ["In", "4a", 0, 0, 0], ["F", "4e", 0, 0.9019, 0.25], ["F", "8f", 0.116, 0.3848, 0.0101], ["F", "8f", 0.1428, 0.1532, 0.4962], ["F", "8f", 0.2255, 0.1233, 0.1797]], "relaxed_in": "r²SCAN", "starting_structure": "a calculated one from the Materials Project"}, "values": {"infrared_active_lines": 33, "strongest_line_cm-1": 515, "its_intensity_km_per_mol": 213, "total_intensity_km_per_mol": 2062, "highest_polar_longitudinal_frequency_cm-1": 571, "lines": [{"frequency_cm-1": 62, "symmetry": "Bu (⊥ b)", "relative_intensity": 3, "raman_active": false, "kinetic_energy": "In 52%, Ba 29%, F 15%"}, {"frequency_cm-1": 71, "symmetry": "Ag", "relative_intensity": null, "raman_active": true, "kinetic_energy": "Ba 58%, F 42%"}, {"frequency_cm-1": 73, "symmetry": "Bg", "relative_intensity": null, "raman_active": true, "kinetic_energy": "Ba 62%, F 38%"}, {"frequency_cm-1": 74, "symmetry": "Au (∥ b)", "relative_intensity": 14, "raman_active": false, "kinetic_energy": "F 36%, In 27%, Ba 19%"}, {"frequency_cm-1": 78, "symmetry": "Bu (⊥ b)", "relative_intensity": 19, "raman_active": false, "kinetic_energy": "Ba 46%, Cu 26%, F 25%"}, {"frequency_cm-1": 83, "symmetry": "Au (∥ b)", "relative_intensity": 0, "raman_active": false, "kinetic_energy": "In 36%, Cu 29%, F 23%"}, {"frequency_cm-1": 88, "symmetry": "Bu (⊥ b)", "relative_intensity": 0, "raman_active": false, "kinetic_energy": "In 47%, F 22%, Cu 21%"}, {"frequency_cm-1": 96, "symmetry": "Bg", "relative_intensity": null, "raman_active": true, "kinetic_energy": "F 97%"}, {"frequency_cm-1": 108, "symmetry": "Bg", "relative_intensity": null, "raman_active": true, "kinetic_energy": "Ba 90%"}, {"frequency_cm-1": 112, "symmetry": "Bu (⊥ b)", "relative_intensity": 31, "raman_active": false, "kinetic_energy": "F 44%, Cu 29%, Ba 21%"}, {"frequency_cm-1": 112, "symmetry": "Au (∥ b)", "relative_intensity": 12, "raman_active": false, "kinetic_energy": "Cu 40%, F 27%, Ba 22%"}, {"frequency_cm-1": 117, "symmetry": "Bu (⊥ b)", "relative_intensity": 2, "raman_active": false, "kinetic_energy": "In 42%, F 26%, Cu 17%"}, {"frequency_cm-1": 118, "symmetry": "Au (∥ b)", "relative_intensity": 13, "raman_active": false, "kinetic_energy": "F 53%, Cu 23%, In 16%"}, {"frequency_cm-1": 121, "symmetry": "Ag", "relative_intensity": null, "raman_active": true, "kinetic_energy": "F 91%"}, {"frequency_cm-1": 122, "symmetry": "Bg", "relative_intensity": null, "raman_active": true, "kinetic_energy": "F 97%"}, {"frequency_cm-1": 129, "symmetry": "Au (∥ b)", "relative_intensity": 11, "raman_active": false, "kinetic_energy": "F 56%, In 31%"}, {"frequency_cm-1": 131, "symmetry": "Bu (⊥ b)", "relative_intensity": 74, "raman_active": false, "kinetic_energy": "F 79%"}, {"frequency_cm-1": 136, "symmetry": "Ag", "relative_intensity": null, "raman_active": true, "kinetic_energy": "F 100%"}, {"frequency_cm-1": 137, "symmetry": "Au (∥ b)", "relative_intensity": 0, "raman_active": false, "kinetic_energy": "F 56%, Cu 23%, In 21%"}, {"frequency_cm-1": 140, "symmetry": "Bg", "relative_intensity": null, "raman_active": true, "kinetic_energy": "F 61%, Ba 39%"}, {"frequency_cm-1": 140, "symmetry": "Ag", "relative_intensity": null, "raman_active": true, "kinetic_energy": "F 68%, Ba 32%"}, {"frequency_cm-1": 153, "symmetry": "Bu (⊥ b)", "relative_intensity": 26, "raman_active": false, "kinetic_energy": "F 60%, In 20%, Cu 18%"}, {"frequency_cm-1": 161, "symmetry": "Bu (⊥ b)", "relative_intensity": 29, "raman_active": false, "kinetic_energy": "F 54%, Cu 41%"}, {"frequency_cm-1": 167, "symmetry": "Au (∥ b)", "relative_intensity": 9, "raman_active": false, "kinetic_energy": "F 48%, In 34%, Cu 17%"}, {"frequency_cm-1": 191, "symmetry": "Bg", "relative_intensity": null, "raman_active": true, "kinetic_energy": "F 100%"}, {"frequency_cm-1": 195, "symmetry": "Bu (⊥ b)", "relative_intensity": 38, "raman_active": false, "kinetic_energy": "F 88%"}, {"frequency_cm-1": 203, "symmetry": "Bg", "relative_intensity": null, "raman_active": true, "kinetic_energy": "F 100%"}, {"frequency_cm-1": 219, "symmetry": "Au (∥ b)", "relative_intensity": 12, "raman_active": false, "kinetic_energy": "F 82%"}, {"frequency_cm-1": 223, "symmetry": "Bu (⊥ b)", "relative_intensity": 30, "raman_active": false, "kinetic_energy": "F 78%"}, {"frequency_cm-1": 226, "symmetry": "Au (∥ b)", "relative_intensity": 33, "raman_active": false, "kinetic_energy": "F 78%, Cu 15%"}, {"frequency_cm-1": 230, "symmetry": "Ag", "relative_intensity": null, "raman_active": true, "kinetic_energy": "F 100%"}, {"frequency_cm-1": 246, "symmetry": "Ag", "relative_intensity": null, "raman_active": true, "kinetic_energy": "F 100%"}, {"frequency_cm-1": 253, "symmetry": "Au (∥ b)", "relative_intensity": 13, "raman_active": false, "kinetic_energy": "F 68%, Cu 17%"}, {"frequency_cm-1": 254, "symmetry": "Bu (⊥ b)", "relative_intensity": 33, "raman_active": false, "kinetic_energy": "F 83%"}, {"frequency_cm-1": 274, "symmetry": "Bg", "relative_intensity": null, "raman_active": true, "kinetic_energy": "F 100%"}, {"frequency_cm-1": 275, "symmetry": "Ag", "relative_intensity": null, "raman_active": true, "kinetic_energy": "F 100%"}, {"frequency_cm-1": 277, "symmetry": "Bu (⊥ b)", "relative_intensity": 5, "raman_active": false, "kinetic_energy": "F 86%"}, {"frequency_cm-1": 299, "symmetry": "Au (∥ b)", "relative_intensity": 32, "raman_active": false, "kinetic_energy": "F 67%, In 27%"}, {"frequency_cm-1": 301, "symmetry": "Ag", "relative_intensity": null, "raman_active": true, "kinetic_energy": "F 100%"}, {"frequency_cm-1": 308, "symmetry": "Bg", "relative_intensity": null, "raman_active": true, "kinetic_energy": "F 99%"}, {"frequency_cm-1": 317, "symmetry": "Au (∥ b)", "relative_intensity": 0, "raman_active": false, "kinetic_energy": "F 84%"}, {"frequency_cm-1": 353, "symmetry": "Bg", "relative_intensity": null, "raman_active": true, "kinetic_energy": "F 100%"}, {"frequency_cm-1": 373, "symmetry": "Bu (⊥ b)", "relative_intensity": 96, "raman_active": false, "kinetic_energy": "F 61%, Cu 30%", "motion": "stretches Cu–F"}, {"frequency_cm-1": 374, "symmetry": "Ag", "relative_intensity": null, "raman_active": true, "kinetic_energy": "F 100%"}, {"frequency_cm-1": 386, "symmetry": "Au (∥ b)", "relative_intensity": 17, "raman_active": false, "kinetic_energy": "F 65%, Cu 30%", "motion": "stretches Cu–F"}, {"frequency_cm-1": 416, "symmetry": "Bu (⊥ b)", "relative_intensity": 37, "raman_active": false, "kinetic_energy": "F 89%", "motion": "stretches Cu–F"}, {"frequency_cm-1": 418, "symmetry": "Bg", "relative_intensity": null, "raman_active": true, "kinetic_energy": "F 100%"}, {"frequency_cm-1": 429, "symmetry": "Au (∥ b)", "relative_intensity": 64, "raman_active": false, "kinetic_energy": "F 85%"}, {"frequency_cm-1": 445, "symmetry": "Bu (⊥ b)", "relative_intensity": 57, "raman_active": false, "kinetic_energy": "F 88%"}, {"frequency_cm-1": 484, "symmetry": "Bg", "relative_intensity": null, "raman_active": true, "kinetic_energy": "F 100%", "motion": "stretches Cu–F"}, {"frequency_cm-1": 491, "symmetry": "Ag", "relative_intensity": null, "raman_active": true, "kinetic_energy": "F 100%", "motion": "stretches Cu–F"}, {"frequency_cm-1": 504, "symmetry": "Bu (⊥ b)", "relative_intensity": 28, "raman_active": false, "kinetic_energy": "F 78%, In 20%"}, {"frequency_cm-1": 507, "symmetry": "Au (∥ b)", "relative_intensity": 56, "raman_active": false, "kinetic_energy": "F 78%, In 22%"}, {"frequency_cm-1": 508, "symmetry": "Ag", "relative_intensity": null, "raman_active": true, "kinetic_energy": "F 100%"}, {"frequency_cm-1": 515, "symmetry": "Bu (⊥ b)", "relative_intensity": 100, "raman_active": false, "kinetic_energy": "F 65%, Cu 34%", "motion": "stretches Cu–F"}, {"frequency_cm-1": 518, "symmetry": "Au (∥ b)", "relative_intensity": 67, "raman_active": false, "kinetic_energy": "F 64%, Cu 36%", "motion": "stretches Cu–F"}, {"frequency_cm-1": 520, "symmetry": "Bg", "relative_intensity": null, "raman_active": true, "kinetic_energy": "F 100%"}]}, "ground_state": {"method": "r²SCAN", "program": "dft", "energy_above_hull_meV_per_atom": 9, "magnetic_order": "antiferromagnetic", "kind_of_order_is_decided_in_this_method": false}, "notes_on_the_results": {"notes": ["The second strongest line, at 373 cm⁻¹, is 96% as strong as the strongest, so a small error could make them change places.", "The Born charges, as means over directions and each element's atoms, are 2.73 for Ba, 1.96 for Cu, 3.15 for In and −1.12 for F. A line's dipole needn't follow from the mean Born charges, since their principal values run from 1.41 to 2.30 for Cu and from −1.61 to −0.71 for F.", "The remaining notes are on the crystal's structure and ground state.", "The magnetic order is undecided, since the lowest states are too close to rank with confidence.", "The gap depends on the order: in r²SCAN and on the same k-points, another state, with a net moment of 1.0 μB per formula unit, has a gap that is 0.13 eV narrower.", "Without a U, the gap in r²SCAN of a compound with moments on an open d shell can be several times too narrow."]}, "run_times": {"this_property": ["r²SCAN finite-difference Γ-point phonons with their ground state (40 atoms, 36 k-points, spin-polarised): 25 min on 16 vCPUs (Intel Xeon).", "r²SCAN single point with Berry-phase polarisation, 31 runs (40 atoms, 48 k-points, spin-polarised): 35 s to 2.5 min each on 16 vCPUs, summing to 55 min.", "HSE06 single point (40 atoms, 8 k-points, spin-polarised): 2.3 min on 16 vCPUs (Intel Xeon).", "HSE06 DFPT permittivity and Born charges with their ground state (40 atoms, 8 k-points, further k-points of its own for the field's response, spin-polarised): 14 min on 32 vCPUs (Intel Xeon).", "Together these used 30 vCPU-hours."]}}